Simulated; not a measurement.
{"formula": "CaMg(CO3)2", "space_group": "R-3", "property": "electronic permittivity and Born charges", "method": {"name": "HSE06 perturbation theory, with the ions held, on the structure from r²SCAN", "program": "dft", "known_error": "In our tests of HSE06 on 19 crystals without moments, the electronic permittivity was typically 2% from the measured one, and at worst 35% too low."}, "notes": ["The indices and the reflectance, at normal incidence, hold well below the gap and above the vibrations, and the polarisability is by Clausius and Mossotti's relation. A single permittivity is a mean over directions, and the single index and the reflectance follow from the mean electronic permittivity. The principal indices are listed lowest first, and the birefringence is their spread.", "Tensors have x along a and y in the plane of a and b, and a Born tensor is that of the atom at its site's listed position, with a row for each direction of the field.", "The structure's stability wasn't tested in HSE06.", "The remaining notes are on the crystal's structure and ground state.", "The gap in r²SCAN is typically 20 to 30% too narrow, by our tests."], "structure": {"cell": {"a": 4.81, "c": 15.938}, "sites": [["Ca", "3a", 0, 0, 0], ["Mg", "3b", 0, 0, 0.5], ["C", "6c", 0, 0, 0.2427], ["O", "18f", 0.0344, 0.2827, 0.2437]], "relaxed_in": "r²SCAN", "starting_structure": "a measured one from the Crystallography Open Database"}, "values": {"electronic_permittivity": 2.59, "refractive_index": 1.61, "principal_refractive_indices": [1.497, 1.664, 1.664], "birefringence": 0.167, "reflectance_below_the_gap": 0.055, "electronic_polarisability_Å3_per_formula_unit": 8.81, "electronic_permittivity_tensor": [[2.77, 0, 0], [0, 2.77, 0], [0, 0, 2.24]], "born_charges_e": [{"site": "Ca", "mean": 2.44, "tensor": [[2.45, 0.19, 0], [-0.19, 2.45, 0], [0, 0, 2.4]]}, {"site": "Mg", "mean": 2.26, "tensor": [[2.35, -0.25, 0], [0.25, 2.35, 0], [0, 0, 2.07]]}, {"site": "C", "mean": 2.25, "tensor": [[3.14, -0.06, 0], [0.06, 3.14, 0], [0, 0, 0.47]]}, {"site": "O", "mean": -1.53, "tensor": [[-1.46, 0.52, 0.18], [0.46, -2.24, 0.01], [0.13, 0.05, -0.9]]}]}, "measured": ["Measured: refractive index 1.62 (dolomite, single average value for birefringent mineral powder).", "Measured: refractive index 1.622 (dolomite, single crystal, at 589 nm, mean of principal indices).", "Measured: refractive index 1.61 (dolomite, powder, mean index).", "Measured: size of the birefringence 0.179 (dolomite, at 589 nm).", "Measured: size of the birefringence 0.18 (dolomite, single crystal).", "Measured: size of the birefringence 0.185 (dolomite, at 589 nm)."], "ground_state": {"method": "r²SCAN", "program": "dft", "energy_above_hull_meV_per_atom": 0, "magnetic_order": "none"}, "run_times": {"this_property": ["HSE06 single point (10 atoms, 25 k-points): 6 s on 16 vCPUs (AMD EPYC).", "HSE06 DFPT permittivity and Born charges with their ground state (10 atoms, 25 k-points, 72-point k-mesh for the field's response in a reduced basis, 3×3×3 k-mesh for the exact exchange in that response): 3.9 min on 32 vCPUs (AMD EPYC).", "Together these used 2.1 vCPU-hours."]}}